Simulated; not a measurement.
{"formula": "La3YRu2", "space_group": "C2/m", "property": "Mössbauer parameters", "of": {"nucleus": "99Ru"}, "method": {"name": "r²SCAN", "program": "dft", "known_error": "In our tests its isomer shifts missed 11 measured ones by 0.06 mm/s on average, of a range of 1.9."}, "notes": ["The parameters are for atoms at rest. Velocities are for the γ ray of 89.4 keV. The coupling is eQVzz, for the excited level's tabulated quadrupole moment Q of +231 mb (Stone, IAEA, INDC(NDS)-0833, 2021). A site's number counts its element's sites in the structure's order.", "The isomer shift is against Ru metal, from the density at the nucleus by a straight line that is fitted to the measured shifts of 11 sites. Four of those are complex ions, which we calculated in salts of our own choice. We haven't compared this nucleus's calculated couplings with measured ones.", "Where the asymmetry is near 1, the signs and Vzz's axis say little."], "structure": {"cell": {"a": 18.365, "b": 4.371, "c": 8.942, "beta": 105.7}, "sites": [["La", "4i", 0.0609, 0, 0.2024], ["La", "4i", 0.1893, 0, 0.5771], ["La", "4i", 0.3211, 0, 0.9598], ["Y", "4i", 0.4401, 0, 0.3254], ["Ru", "4i", 0.1279, 0, 0.8844], ["Ru", "4i", 0.3826, 0, 0.6171]], "relaxed_in": "r²SCAN", "starting_structure": "a calculated one from the Alexandria database"}, "values": {"sites": {"Ru1": {"isomer_shift_mm_per_s": 0.24, "quadrupole_coupling_mm_per_s": 1.14, "Vzz_1e21_V_per_m2": 14.7, "asymmetry": 0.85, "Vzz_axis": "along b"}, "Ru2": {"isomer_shift_mm_per_s": 0.32, "quadrupole_coupling_mm_per_s": -1.31, "Vzz_1e21_V_per_m2": -17.0, "asymmetry": 0.65, "Vzz_axis": "at 90° to its shortest bond (to La)"}}, "mean_isomer_shift_mm_per_s": 0.28}, "ground_state": {"method": "r²SCAN", "program": "dft", "energy_above_hull_meV_per_atom": 83, "magnetic_order": "none"}, "notes_on_the_results": {"notes": ["By Löwdin's projections, Ru1's d orbitals hold 7.57 electrons, and dxy + dx²−y² − (dxz + dyz)/2 − dz² is +0.09, with z along the axis of Vzz; Ru2's d orbitals hold 7.54 electrons, and dxy + dx²−y² − (dxz + dyz)/2 − dz² is −0.02, with z along the axis of Vzz. These counts move charge from anions to cations, so they compare only between sites with like neighbours, and to about 0.03 electron. A positive imbalance makes Vzz more positive, but uneven p orbitals, which aren't counted, often outweigh it."]}, "run_times": {"this_property": ["r²SCAN single point with electric field gradients, 2 runs (12 atoms): 22 s (288 k-points) and 33 s (525 k-points) on 16 vCPUs (AMD EPYC).", "r²SCAN single point (12 atoms, 288 k-points): 27 s on 16 vCPUs (AMD EPYC).", "Together these used 22 vCPU-minutes."]}}